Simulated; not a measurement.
{"material": "amorphous Ge₂₀Si₂₀Te₆₀", "family": "selector and phase-change alloys", "design": {"base": "Te", "second": "Ge", "second_percent": 20, "third": "Si", "third_percent": 20, "fourth": null, "fourth_percent": 0}, "nominal_atomic_percent": {"Ge": 20.0, "Si": 20.0, "Te": 60.0}, "method": "One cell of this glass, which learned potentials quenched from the melt and DFT then relaxed. One cell's values scatter about the glass's. The melts were cooled under a load, which was chosen to bring six trial glasses near their measured densities. So fast a quench leaves more disorder than a real glass has, and the composition may really crystallise or unmix. VASP then calculated the cells in r²SCAN+rVV10 at one k-point, without spin. A cell counts as relaxed if no force is over 0.15 eV/Å. A learned potential proposes how the ions follow a strain or a field, and directions in which it slides are pinned. That can leave one cell's modulus a fifth too high. The moduli are Voigt's averages, an upper bound. Neighbours are counted within 0.4 Å of the sum of their covalent radii but not across four-membered rings, and their means are over the atoms. The mean bond length averages each kind of bond's median. The formation energy is from the elements' crystals and molecules, whose runs had their own cutoff and k-meshes, with no correction. The electrons' responses are plain r²SCAN's. The spectrum is of independent electrons on a finer mesh, with the empty bands raised by HSE06's shift. Tauc's line is fitted where α is 100,000 to 400,000 per cm. The index is at 1550 nm, from that spectrum alone. The index leaves out the defects' absorption, below the Tauc gap or under 0.25 eV in r²SCAN. A nearly gapless cell's index can be a fifth from the others'.", "check_against_measurements": {"summary": "Against measurements on chalcogenide films and glasses, this method's mean error, and its root-mean-square error in a change, were: density 3% low and 4% (32 cases, and 1 with no value); Young's modulus 14% low and 20% (32 cases); index 7% high and 11% (18 cases); dielectric constant κ 4% high and 24% (8 cases, and 2 with no value); Tauc gap 22% low and 29% (27 cases). Over amorphous materials of all sorts, they were 1% high and 2% for 50 bond lengths, and 1% high and 13% for 53 coordination numbers. Between like materials the Tauc gap did no better than predicting no change. There were too few cases to judge dielectric constant κ. No formation energy or thermal conductivity was compared.", "properties": {"density": {"bar": "met", "least_change_taken_as_resolved": "10%"}, "Young's modulus": {"bar": "missed, with an error in a change of 20%, against a bar of 13% and 44% for predicting no change", "least_change_taken_as_resolved": "22%"}, "refractive index": {"bar": "missed, with an error in a change of 11%, against a bar of 3.5% and 22% for predicting no change", "least_change_taken_as_resolved": "13%"}, "mean bond length": {"bar": "missed, with an error in a change of 2.7% among films, against a bar of 2% and 22% for predicting no change", "least_change_taken_as_resolved": "4%"}, "mean coordination number": {"bar": "missed, with an error in a change of 13% (15% among films), against a bar of 10% and 69% for predicting no change", "least_change_taken_as_resolved": "17%"}}, "failed": {"Tauc gap, between like materials": "an error in a change of 29%, against a bar of 9% and 24% for predicting no change"}}, "atoms_in_the_cell": {"Ge": 20, "Si": 20, "Te": 60}, "density_g_per_cm3": 4.847, "youngs_modulus_gpa": 24.702, "mean_coordination": 2.76, "mean_bond_length_angstrom": 2.587, "formation_energy_ev_per_atom": 0.031, "static_dielectric_constant": 17.612, "refractive_index": 3.619, "tauc_gap_ev": 0.66, "bulk_modulus_gpa": 17.023, "shear_modulus_gpa": 9.817, "electronic_dielectric_constant": 11.209, "hse06_gap_between_levels_at_gamma_ev": 0.866, "failures": [], "structure_from_the_learned_potential": {"cubic_cell_side_angstrom": 14.928, "positions_angstrom": {"Ge": [[14.21, 13.991, 6.176], [2.831, 0.839, 5.908], [0.61, 3.55, 4.504], [6.124, 3.793, 9.201], [4.867, 0.863, 7.461], [1.025, 9.029, 8.959], [5.643, 12.895, 3.907], [12.791, 7.41, 4.392], [4.874, 4.586, 4.43], [5.939, 13.65, 7.901], [2.354, 0.679, 13.581], [9.714, 7.059, 2.186], [9.643, 14.423, 1.15], [12.296, 0.36, 7.043], [7.344, 6.003, 1.945], [4.888, 9.918, 13.738], [13.949, 5.551, 10.787], [9.022, 1.059, 8.326], [5.857, 0.771, 11.697], [4.258, 13.414, 0.183]], "Si": [[4.202, 11.111, 0.778], [12.344, 3.235, 8.561], [13.539, 5.906, 0.986], [12.756, 13.277, 3.592], [11.543, 13.518, 14.92], [3.226, 8.959, 12.268], [2.701, 12.065, 7.113], [1.803, 6.59, 2.621], [7.936, 8.532, 13.652], [9.589, 8.183, 6.017], [10.576, 14.101, 4.064], [12.846, 11.929, 11.873], [6.303, 6.777, 7.427], [11.724, 9.611, 9.18], [7.247, 5.047, 12.46], [12.899, 0.125, 13.863], [13.333, 3.139, 13.358], [1.361, 8.342, 1.053], [4.163, 7.489, 10.644], [5.81, 0.262, 0.572]], "Te": [[11.227, 6.351, 6.496], [14.3, 4.751, 8.053], [0.764, 6.331, 4.905], [7.169, 10.868, 12.943], [12.365, 5.462, 13.739], [10.114, 8.61, 0.054], [1.824, 10.633, 10.961], [13.662, 9.602, 12.396], [0.979, 2.655, 7.08], [10.098, 13.883, 6.603], [14.106, 1.764, 0.433], [13.386, 11.636, 5.398], [0.24, 3.285, 11.708], [3.113, 13.178, 4.805], [13.511, 8.267, 8.0], [2.135, 14.474, 1.134], [1.958, 7.277, 13.726], [5.772, 10.561, 2.649], [10.335, 1.373, 2.843], [8.21, 7.183, 11.505], [8.178, 5.541, 8.429], [10.57, 12.38, 12.912], [10.358, 9.147, 3.794], [7.02, 2.206, 6.904], [9.052, 12.523, 2.823], [4.296, 5.3, 6.889], [5.835, 7.712, 14.773], [11.503, 2.718, 6.208], [4.778, 5.203, 11.654], [14.531, 0.158, 3.837], [7.157, 7.933, 5.344], [12.52, 12.015, 9.373], [3.988, 1.591, 9.809], [7.708, 14.035, 9.747], [4.637, 2.133, 14.239], [7.929, 4.341, 14.791], [2.036, 6.652, 9.562], [11.366, 1.713, 12.663], [9.521, 9.831, 7.933], [7.885, 2.902, 11.216], [11.243, 8.631, 11.485], [7.09, 12.293, 5.992], [0.84, 4.708, 1.179], [14.545, 13.69, 12.509], [3.89, 13.44, 12.56], [4.305, 6.581, 2.814], [5.548, 8.697, 8.929], [11.319, 4.721, 10.252], [3.18, 2.67, 3.75], [11.875, 5.314, 2.827], [1.124, 13.829, 8.027], [4.222, 12.184, 9.111], [7.959, 0.053, 14.202], [6.217, 0.449, 3.066], [7.293, 3.937, 3.687], [1.736, 10.828, 1.288], [12.812, 0.93, 9.49], [13.765, 8.385, 1.328], [12.871, 11.967, 1.45], [2.079, 9.728, 6.592]]}}, "structure_relaxed_by_dft": {"cubic_cell_side_angstrom": 14.907, "positions_angstrom": {"Ge": [[14.24, 13.895, 6.231], [2.866, 0.926, 5.871], [0.546, 3.523, 4.508], [6.173, 3.776, 9.195], [4.89, 0.9, 7.409], [1.007, 9.02, 8.952], [5.584, 12.839, 3.848], [12.777, 7.39, 4.404], [4.881, 4.592, 4.429], [5.937, 13.653, 7.814], [2.29, 0.82, 13.612], [9.629, 7.109, 2.229], [9.615, 14.408, 1.077], [12.324, 0.294, 7.054], [7.341, 5.855, 1.815], [4.867, 9.874, 13.673], [13.925, 5.588, 10.738], [9.097, 1.045, 8.323], [5.868, 0.768, 11.668], [4.175, 13.445, 0.117]], "Si": [[4.17, 11.14, 0.67], [12.27, 3.194, 8.616], [13.537, 5.955, 1.017], [12.765, 13.267, 3.579], [11.539, 13.538, 14.856], [3.188, 8.912, 12.26], [2.713, 11.995, 7.081], [1.769, 6.645, 2.688], [7.957, 8.498, 13.68], [9.545, 8.149, 6.055], [10.572, 14.04, 4.031], [12.872, 11.899, 11.846], [6.272, 6.739, 7.434], [11.698, 9.561, 9.193], [7.247, 5.003, 12.46], [12.88, 0.178, 13.815], [13.396, 3.234, 13.331], [1.368, 8.359, 1.04], [4.105, 7.381, 10.694], [5.786, 0.249, 0.518]], "Te": [[11.207, 6.324, 6.507], [14.255, 4.674, 8.072], [0.656, 6.33, 4.956], [7.163, 10.796, 12.867], [12.413, 5.554, 13.716], [10.087, 8.72, 0.159], [1.867, 10.636, 10.963], [13.7, 9.561, 12.337], [0.936, 2.495, 7.071], [10.123, 13.797, 6.585], [14.112, 1.797, 0.416], [13.438, 11.565, 5.319], [0.331, 3.371, 11.683], [3.094, 13.155, 4.784], [13.482, 8.261, 7.936], [2.061, 14.535, 1.138], [1.909, 7.227, 13.704], [5.783, 10.563, 2.516], [10.366, 1.341, 2.804], [8.184, 7.155, 11.519], [8.209, 5.568, 8.413], [10.584, 12.343, 12.871], [10.339, 9.173, 3.856], [7.084, 2.246, 6.944], [9.036, 12.494, 2.743], [4.264, 5.245, 6.906], [5.869, 7.774, 0.013], [11.529, 2.651, 6.221], [4.751, 5.114, 11.781], [14.503, 0.211, 3.93], [7.112, 7.936, 5.36], [12.456, 11.972, 9.352], [4.005, 1.612, 9.785], [7.659, 14.053, 9.713], [4.649, 2.205, 14.253], [8.143, 4.27, 14.727], [1.969, 6.596, 9.565], [11.372, 1.846, 12.676], [9.44, 9.732, 8.019], [7.916, 2.893, 11.189], [11.231, 8.612, 11.509], [7.088, 12.279, 5.905], [0.87, 4.751, 1.207], [14.54, 13.7, 12.465], [3.734, 13.553, 12.472], [4.246, 6.642, 2.89], [5.459, 8.611, 8.97], [11.235, 4.711, 10.278], [3.174, 2.665, 3.725], [11.814, 5.339, 2.788], [1.161, 13.705, 8.106], [4.308, 12.106, 9.032], [7.908, 14.838, 14.087], [6.165, 0.398, 3.025], [7.319, 3.955, 3.699], [1.701, 10.862, 1.162], [12.644, 0.867, 9.545], [13.75, 8.441, 1.387], [12.954, 12.042, 1.393], [2.107, 9.644, 6.565]]}}, "run_times": ["melt and quench on a learned NEP in LAMMPS, and an anneal on PET-MAD-S 1.6, 6 runs (100 atoms): 660 to 720 s each on 4 vCPUs (Intel Xeon).", "r²SCAN+rVV10 relaxation in VASP, 6 runs (100 atoms): 423 to 1,564 s each on 16 vCPUs (AMD EPYC, Intel Xeon).", "r²SCAN response to a field in VASP, with no result: 110 s on 16 vCPUs (Intel Xeon).", "r²SCAN+rVV10 elastic constants in VASP, 6 runs (100 atoms): 769 to 1,277 s each on 16 vCPUs (AMD EPYC, Intel Xeon).", "HSE06 levels in VASP, 4 runs (100 atoms): 192 to 227 s each on 16 vCPUs (AMD EPYC, Intel Xeon).", "r²SCAN optical spectrum in VASP, 4 runs (100 atoms): 633 to 766 s each on 16 vCPUs (AMD EPYC, Intel Xeon).", "r²SCAN response to a field in VASP, 3 runs (100 atoms): 1,557 to 3,286 s each on 16 vCPUs (AMD EPYC, Intel Xeon).", "r²SCAN+rVV10 force constants in VASP, 3 runs (100 atoms): 621 to 805 s each on 16 vCPUs (AMD EPYC, Intel Xeon)."]}